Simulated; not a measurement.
{"material": "amorphous Y₀.₆Nb₀.₄O₁.₁₆N₀.₅ on GaN", "family": "amorphous insulators on GaN and silicon carbide", "design": {"channel": "GaN", "host": "Y", "guest": "Nb", "share": 0.4, "nitrogen": 0.3}, "what": "one cell of amorphous Y₀.₆Nb₀.₄O₁.₁₆N₀.₅", "formula": "Nb16Y24N20O46", "method": "Quenched from the melt with the learned potential PET-MAD, which also gave the vibrations, and relaxed with its cell in r²SCAN (our DFT code). The gap with vibrations is from one snapshot, so its difference from the gap at rest is noisy. A gap is at Γ. It passes over one filled level for every 20 anions, and up to as many empty ones that are spread over fewer than ten atoms. The optical permittivity is from r²SCAN in VASP.", "check_against_measurements": {"summary": "Barriers for holes were compared with 18 photoemission values from three groups, mostly of simple oxides on GaN. A change of insulator within one group's values was 0.63 eV off, against 1.03 eV for predicting no change, but among the metal oxides alone it was hardly better than predicting no change. Barriers for electrons failed the same check (1.6 eV off, no better than no change), and oxynitrides, the interface's own dipole and the other properties are unchecked.", "properties": {"barrier for holes": {"bar": "missed, with an error in a change of 0.63 eV, where 0.5 was allowed and predicting no change gives 1.03", "least_change_taken_as_resolved": "0.65 eV"}}, "failed": {"barrier for electrons": "an error in a change of 1.63 eV, against a bar of 0.50 and 1.60 for predicting no change"}}, "known_limit": "Against 12 measured cases on GaN and SiC, ten of this method's conduction edges were within about 0.8 eV, as often high as low. MgO's was about 3 eV too low, and that of an oxide of Al and Ti 1.5 eV too high. So a change in the barrier for electrons between insulators was no better than predicting none.", "caveats": ["By our own rule, a cell is partly crystallised if its cations' strongest Bragg peak is over half a perfect crystal's. Glassy ones have 0.15 to 0.4 of it, and some lie between.", "The hybrid's gaps of these glasses can miss those of real films by about 2 eV either way. Silica's is 9.9 eV against a measured 8.9 (Afanas'ev and Stesmans, 2000), and MgO's barriers on GaN are 2.3 eV for holes and 0.1 for electrons, against a measured 1.2 and 2.8 (Supardan and colleagues, 2019)."], "quench_ps": 13.8, "partly_crystallised": false, "density_g_cm3": 5.066, "optical_permittivity_zz": 5.104, "gap_ev": {"r2scan": 2.545, "hse06": 3.324, "dielectric_dependent_pbe0": 3.665, "dielectric_dependent_pbe0_with_vibrations": 3.841}, "cations": {"Nb": {"anions_around": 5.375, "median_bond_angstrom": 1.996}, "Y": {"anions_around": 6.625, "median_bond_angstrom": 2.318}}, "largest_force_left_ev_angstrom": 0.053, "structure_from_learned_potential": {"lattice_angstrom": [[11.724, 0.0, 0.0], [0.0, 11.724, 0.0], [0.0, 0.0, 11.724]], "sites_fractional": [["O", 0.9132, 0.4854, 0.9449], ["Y", 0.2352, 0.8491, 0.4353], ["O", 0.1109, 0.9397, 0.5715], ["O", 0.6165, 0.7316, 0.1388], ["Nb", 0.3273, 0.9117, 0.1724], ["Nb", 0.3628, 0.4631, 0.6721], ["Nb", 0.6452, 0.6207, 0.5689], ["Y", 0.5435, 0.3727, 0.9065], ["Y", 0.9641, 0.7066, 0.427], ["Y", 0.8644, 0.8913, 0.9104], ["O", 0.9839, 0.3356, 0.4729], ["N", 0.2185, 0.454, 0.5791], ["O", 0.6982, 0.9027, 0.8142], ["O", 0.9215, 0.5172, 0.6309], ["O", 0.8837, 0.0068, 0.6976], ["O", 0.8016, 0.7042, 0.9351], ["O", 0.54, 0.5839, 0.9543], ["Y", 0.1681, 0.2737, 0.5656], ["O", 0.843, 0.2972, 0.6914], ["O", 0.4956, 0.0317, 0.7445], ["O", 0.4595, 0.3567, 0.5505], ["N", 0.1256, 0.7078, 0.5324], ["O", 0.0925, 0.7957, 0.3099], ["Nb", 0.6306, 0.0773, 0.842], ["O", 0.4322, 0.871, 0.0487], ["N", 0.3051, 0.6274, 0.7062], ["O", 0.5894, 0.2297, 0.7925], ["O", 0.7913, 0.1145, 0.9059], ["N", 0.276, 0.5388, 0.3069], ["N", 0.594, 0.7727, 0.5686], ["N", 0.8889, 0.8969, 0.476], ["O", 0.6833, 0.993, 0.5552], ["Y", 0.263, 0.2905, 0.9013], ["Y", 0.8373, 0.1358, 0.1016], ["Y", 0.1488, 0.6448, 0.2114], ["Y", 0.3272, 0.3864, 0.185], ["O", 0.4672, 0.2723, 0.275], ["N", 0.1882, 0.9052, 0.0771], ["O", 0.7946, 0.9389, 0.0744], ["Y", 0.1168, 0.7878, 0.6989], ["O", 0.2114, 0.2887, 0.3099], ["Nb", 0.9772, 0.0313, 0.5759], ["Y", 0.3932, 0.9477, 0.8798], ["O", 0.0618, 0.5518, 0.3766], ["N", 0.0301, 0.5151, 0.1465], ["O", 0.1962, 0.383, 0.0508], ["O", 0.7873, 0.6743, 0.4828], ["Y", 0.9373, 0.1787, 0.8028], ["Nb", 0.1295, 0.0291, 0.9858], ["O", 0.4915, 0.0833, 0.4652], ["Y", 0.3339, 0.1432, 0.3499], ["Y", 0.3635, 0.6247, 0.8905], ["Nb", 0.4245, 0.7242, 0.6443], ["N", 0.4548, 0.7779, 0.7976], ["O", 0.2409, 0.659, 0.0396], ["Y", 0.6318, 0.7227, 0.8606], ["Y", 0.7773, 0.8422, 0.6404], ["O", 0.7188, 0.4282, 0.5028], ["Nb", 0.7918, 0.9984, 0.4038], ["N", 0.352, 0.6645, 0.4759], ["N", 0.3775, 0.4437, 0.8339], ["Y", 0.8789, 0.6219, 0.0931], ["Y", 0.9043, 0.6057, 0.7991], ["O", 0.7372, 0.5557, 0.2071], ["N", 0.4865, 0.5099, 0.2165], ["N", 0.4271, 0.2797, 0.0314], ["Y", 0.6121, 0.9273, 0.1294], ["Nb", 0.8643, 0.3879, 0.5676], ["O", 0.663, 0.1423, 0.1642], ["O", 0.2122, 0.8603, 0.854], ["Nb", 0.4062, 0.6353, 0.3254], ["O", 0.8633, 0.0305, 0.2661], ["O", 0.0447, 0.161, 0.6463], ["Y", 0.702, 0.7133, 0.3129], ["Nb", 0.0212, 0.3914, 0.0319], ["Y", 0.557, 0.4004, 0.4012], ["Nb", 0.5498, 0.935, 0.4859], ["Nb", 0.203, 0.5751, 0.4762], ["Nb", 0.602, 0.5509, 0.1149], ["N", 0.4319, 0.0482, 0.1906], ["N", 0.6391, 0.9096, 0.3471], ["N", 0.9492, 0.2959, 0.1355], ["O", 0.8754, 0.7438, 0.2542], ["Nb", 0.5078, 0.1798, 0.1343], ["O", 0.6473, 0.4106, 0.0522], ["N", 0.3476, 0.7762, 0.2628], ["Y", 0.0419, 0.3751, 0.2929], ["N", 0.5102, 0.5645, 0.6447], ["N", 0.555, 0.056, 0.9745], ["O", 0.0658, 0.2707, 0.8996], ["O", 0.2637, 0.0989, 0.9293], ["Nb", 0.1377, 0.7559, 0.9641], ["O", 0.0221, 0.0018, 0.8729], ["O", 0.2454, 0.9861, 0.3063], ["O", 0.8733, 0.1213, 0.4795], ["O", 0.286, 0.1478, 0.5226], ["Y", 0.438, 0.1799, 0.6315], ["O", 0.7315, 0.6532, 0.7154], ["O", 0.5712, 0.593, 0.4067], ["Y", 0.9815, 0.895, 0.194], ["O", 0.0247, 0.0704, 0.0971], ["O", 0.9326, 0.785, 0.7347], ["O", 0.3972, 0.8762, 0.5463], ["O", 0.0911, 0.6596, 0.8422], ["O", 0.2971, 0.2796, 0.7094], ["N", 0.0004, 0.7763, 0.0413]]}, "structure_after_r2scan": {"lattice_angstrom": [[12.119, 0.303, 0.005], [0.303, 10.684, -0.274], [0.005, -0.274, 11.753]], "sites_fractional": [["O", 0.8845, 0.4503, 0.9395], ["Y", 0.2065, 0.9272, 0.4613], ["O", 0.0759, 0.0191, 0.5777], ["O", 0.6741, 0.7101, 0.0742], ["Nb", 0.3541, 0.9017, 0.1957], ["Nb", 0.3608, 0.4665, 0.6526], ["Nb", 0.6462, 0.6061, 0.5662], ["Y", 0.5266, 0.3459, 0.8882], ["Y", 0.9736, 0.7203, 0.469], ["Y", 0.894, 0.918, 0.9132], ["O", 0.9922, 0.2999, 0.4537], ["N", 0.2148, 0.4433, 0.5784], ["O", 0.7062, 0.9115, 0.8178], ["O", 0.9352, 0.5221, 0.5579], ["O", 0.861, 0.0214, 0.714], ["O", 0.8362, 0.7178, 0.9001], ["O", 0.5587, 0.5506, 0.9355], ["Y", 0.1396, 0.2549, 0.5988], ["O", 0.8175, 0.4154, 0.7038], ["O", 0.5045, 0.0956, 0.7918], ["O", 0.4385, 0.3074, 0.5633], ["N", 0.168, 0.7194, 0.5245], ["O", 0.0717, 0.8506, 0.3432], ["Nb", 0.6591, 0.0838, 0.8594], ["O", 0.4649, 0.8518, 0.0696], ["N", 0.326, 0.6482, 0.7042], ["O", 0.6765, 0.2494, 0.8099], ["O", 0.8139, 0.1182, 0.9296], ["N", 0.2756, 0.6065, 0.2808], ["N", 0.5685, 0.785, 0.5602], ["N", 0.872, 0.9399, 0.4751], ["O", 0.6575, 0.009, 0.5318], ["Y", 0.2454, 0.2571, 0.9023], ["Y", 0.7952, 0.1733, 0.1181], ["Y", 0.1177, 0.6933, 0.2236], ["Y", 0.3085, 0.4244, 0.1555], ["O", 0.4606, 0.3086, 0.2775], ["N", 0.2266, 0.8495, 0.1178], ["O", 0.8073, 0.9413, 0.0872], ["Y", 0.1346, 0.7657, 0.7195], ["O", 0.2227, 0.3383, 0.3046], ["Nb", 0.9287, 0.0716, 0.5872], ["Y", 0.4287, 0.9825, 0.9315], ["O", 0.0693, 0.5609, 0.3629], ["N", 0.0479, 0.5402, 0.0881], ["O", 0.1733, 0.3249, 0.068], ["O", 0.786, 0.7013, 0.4853], ["Y", 0.8684, 0.2758, 0.8255], ["Nb", 0.1463, 0.9329, 0.9894], ["O", 0.4604, 0.0575, 0.4499], ["Y", 0.3338, 0.178, 0.3472], ["Y", 0.3772, 0.6303, 0.8937], ["Nb", 0.4325, 0.7657, 0.6664], ["N", 0.4777, 0.7999, 0.8169], ["O", 0.2611, 0.5661, 0.0216], ["Y", 0.6523, 0.7222, 0.8788], ["Y", 0.7599, 0.8581, 0.6267], ["O", 0.7215, 0.4309, 0.4946], ["Nb", 0.7645, 0.0387, 0.4027], ["N", 0.3844, 0.5501, 0.4653], ["N", 0.3694, 0.421, 0.8068], ["Y", 0.8693, 0.6346, 0.0674], ["Y", 0.8978, 0.594, 0.7508], ["O", 0.7482, 0.5258, 0.1857], ["N", 0.4902, 0.5493, 0.1859], ["N", 0.4122, 0.2779, 0.0242], ["Y", 0.6325, 0.9247, 0.1374], ["Nb", 0.866, 0.3729, 0.551], ["O", 0.6495, 0.1383, 0.2191], ["O", 0.2225, 0.766, 0.8972], ["Nb", 0.4223, 0.6345, 0.328], ["O", 0.8587, 0.0827, 0.2805], ["O", 0.958, 0.2415, 0.6549], ["Y", 0.7332, 0.6857, 0.313], ["Nb", 0.018, 0.3688, 0.0283], ["Y", 0.5378, 0.3915, 0.4401], ["Nb", 0.5454, 0.9068, 0.4382], ["Nb", 0.2171, 0.5636, 0.4558], ["Nb", 0.616, 0.5244, 0.0977], ["N", 0.4233, 0.0669, 0.1736], ["N", 0.6662, 0.8975, 0.3276], ["N", 0.9411, 0.2995, 0.1434], ["O", 0.8975, 0.7275, 0.2461], ["Nb", 0.5075, 0.2027, 0.1383], ["O", 0.6317, 0.3457, 0.0617], ["N", 0.4306, 0.819, 0.333], ["Y", 0.0475, 0.3656, 0.296], ["N", 0.5291, 0.5375, 0.6323], ["N", 0.5927, 0.077, 0.001], ["O", 0.0505, 0.276, 0.8819], ["O", 0.2548, 0.0478, 0.9444], ["Nb", 0.1194, 0.6439, 0.9694], ["O", 0.0639, 0.9183, 0.8445], ["O", 0.2591, 0.0025, 0.3023], ["O", 0.8089, 0.1821, 0.5043], ["O", 0.2518, 0.1326, 0.5018], ["Y", 0.3963, 0.121, 0.6304], ["O", 0.7241, 0.6696, 0.705], ["O", 0.5908, 0.5895, 0.3972], ["Y", 0.9548, 0.9223, 0.2048], ["O", 0.0285, 0.0254, 0.0606], ["O", 0.9512, 0.7625, 0.6606], ["O", 0.3444, 0.9076, 0.6183], ["O", 0.0702, 0.6043, 0.8194], ["O", 0.2548, 0.1946, 0.726], ["N", 0.0278, 0.7779, 0.0383]]}, "run_times": ["r²SCAN and HSE06 on the channel's crystal in our DFT code (4 atoms): 11 s on 16 vCPUs (Intel Xeon).", "melt, quench and vibrations of the glass with PET-MAD, 6 runs (106 atoms): 1,191 to 1,724 s each on 4 vCPUs (Intel Xeon).", "r²SCAN relaxation of the glass in our DFT code, 6 runs (106 atoms): 295 to 851 s each on 16 vCPUs (AMD EPYC, Intel Xeon).", "levels of the glass in our DFT code, once with HSE06 and twice with dielectric-dependent PBE0, 6 runs (106 atoms): 258 to 482 s each on 16 vCPUs (AMD EPYC, Intel Xeon).", "melt and quench of the insulator on the channel with PET-MAD, 10 runs (282 atoms): 883 to 2,421 s each on 16 vCPUs (AMD EPYC, Intel Xeon).", "r²SCAN relaxation of the stack in our DFT code, 10 runs (372 atoms): 315 to 1,817 s each on 16 vCPUs (AMD EPYC, Intel Xeon)."]}